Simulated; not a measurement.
{"property": "formation energy and charge levels of a defect in a 2D semiconductor or insulator", "host": "monolayer h-BN (honeycomb)", "formula": "BN", "defect": "Si on a site of B beside a vacancy on a site of N", "symbol": "Si_B–v_N", "series": ["Atoms on a site of B, beside a vacancy on a site of N, in monolayer h-BN, with what is put in changing", "Monolayers with Si on the site of a cation beside a vacancy on the site of an anion, with the host changing"], "method": "Plane-wave PAW DFT in our DFT code, on a free-standing monolayer that repeats only in its plane, with no symmetry and no vibrations. r²SCAN+rVV10 made 71 rough relaxations in a cell of 50 sites at one k-point, from different sites, remade bonds, random moves and net spins, and from the lowest neutral shapes among 120 relaxations in the learned potential PET-MAD and in another. r²SCAN+rVV10 relaxed the lowest few at each charge in the main cell of 162 sites at Γ, and HSE06, which has no dispersion here, relaxed the lowest few of those, and each charge's shape at the next. r²SCAN+rVV10 also tried HSE06's lowest. rev-vdW-DF2 relaxed only r²SCAN+rVV10's lowest, or failing that HSE06's. Each of these three functionals has its own lattice, which is held. Forces were brought under 0.025 eV/Å. The charges from −2 to +2 were tried. The screened hybrid is a single point on HSE06's structure. It is r²SCAN with a share of exact exchange that follows the sheet's calculated screening, from 18% at short range to 100% at long range. Spin–orbit coupling is only in the values that name it, which are single points with any moment along the normal. Each listed charge's lowest state in the main cell was tested by our DFT code's search for lower electronic states. A charged cell is corrected to a lone defect by our own form of the dielectric-slab correction (after Komsa and others, Phys. Rev. X 4, 031044), with r²SCAN+rVV10's static polarisabilities and the far atoms' potentials.", "lab_check_and_known_error": "This kind missed its lab check for levels, sites and ionisation energies, and passed it for the type of doping. The levels were measured by tunnelling in Mo and W dichalcogenides on substrates, while these sheets are free, and are themselves uncertain by 0.1 to 0.35 eV. With spin–orbit shifts added, HSE06's one-electron levels missed 21 measured depths by 0.30 eV on average (14% of the gap, against a mark of 10%), mostly by being shallower, and ordered 87% of clearly different pairs rightly. Its charge transition levels missed 12 by 0.29 eV (15%), the screened hybrid's by 0.27 (14%), and both ordered only 55% rightly. HSE06 had the measured type of doping in 24 of 26 cases, and the site, shape or spin in 10 of 14, some of them measured on thicker crystals, and two hosts' ionisation energies missed by 3% on average. Before doubtful measurements were set aside those were 25 of 29, 10 of 15 and, for three hosts, 6%. No formation energy was checked against a measurement. In r²SCAN+rVV10, and mostly in Mo and W dichalcogenides, a cell about twice as large moved formation energies and levels by 0.02 eV on average (under 1% of the mean energy or gap), though a shallow carrier's can move by 0.2. In that functional VASP repeated 49 formation energies to 0.02 eV on average (0.7% of their mean size), and 99 levels to under 0.01 eV (0.3% of the gap). In 59 cases from across this kind, a search with three times the starts found an HSE06 state that was over 0.1 eV lower (4% of a typical gap) at 10 of 195 charges, by up to 0.85 eV, though at none in a Mo or W dichalcogenide.", "definitions": "A defect counts as named while its guests stay near their sites and no other atom leaves its own by most of a bond. Other defects of the same atoms, such as swaps, weren't searched in full. Charge transition levels are thermodynamic, between the lowest shapes and spins found at each charge, and include the weakly screened energy of charging a sheet in vacuum. Of the band gaps, only the screened hybrid's and G₀W₀'s have that energy too, so a level just beyond another method's edge (a negative depth) can be inside a free sheet's gap. The screened hybrid's depths can be a few tenths of an eV too large, as its gap is mostly wider than G₀W₀'s and lacks spin–orbit coupling. A substrate or a dielectric would narrow the gap, and make donors and acceptors shallower. A carrier spreads over the cell if its mean weight on the outer half of the atoms is over 60% of that on all. A charge that is only such a carrier isn't counted, and a method that doesn't hold a charge has no value for its levels. A defect that is positive at mid-gap acts as a donor, and one that is negative as an acceptor, while a neutral one may still be a deep trap. There two charges are given where a level lies within 0.1 eV, and a neutral defect's spread carrier counts as given up. The screening length is 2π times the in-plane polarisability. One-electron levels are Kohn–Sham eigenvalues above that method's valence band, aligned by the far atoms with no charge correction. They're among the ten bands on either side of the last filled one, less those that spread over the cell. Without spin or spin–orbit coupling each holds two electrons. HSE06's solid reservoirs have r²SCAN+rVV10's cells, which are scaled to its own minimum unless they hold layers, chains or molecules. In a limit that is rich in one of the host's elements, the monolayer sets the other's, and no further compound is considered. A method in which the monolayer is unstable against its elements has no such limits. Heights count from the bent sheet, and nearest atoms are in Å from the defect's middle, with z along the normal. Moments are Hirshfeld's. A small v is a vacancy.", "notes": ["The bottom of this sheet's conduction band is a weakly bound state near the vacuum level, so depths from it are less sure.", "Si_B–v_N(-1) bends or strains the whole cell, so its energy depends on the cell's size.", "In HSE06 the level to the charge -2 lies well inside the conduction band, and isn't listed.", "In the screened hybrid the charge +2 is stable over less than 0.15 eV, which is within the method's error."], "host_values": {"lattice_constants_Å": {"HSE06": [2.495], "r²SCAN+rVV10": [2.499], "rev-vdW-DF2": [2.509]}, "bonds_in_HSE06_Å": {"B–N": [1.44]}, "band_gap_eV": {"HSE06": 5.67, "screened hybrid": 7.72, "r²SCAN+rVV10": 5.21, "rev-vdW-DF2": 4.36, "r²SCAN+rVV10 with spin–orbit coupling": 5.21, "G₀W₀ from r²SCAN, on HSE06's structure": 7.34}, "valence_band_from_the_vacuum_eV": {"HSE06": -6.57, "screened hybrid": -7.85, "r²SCAN+rVV10": -6.04, "rev-vdW-DF2": -5.97, "r²SCAN+rVV10 with spin–orbit coupling": -6.04}, "static_screening_length_in_r²SCAN+rVV10_Å": 8.6, "formation_energy_eV_per_formula_unit": {"HSE06": -2.67, "r²SCAN+rVV10": -2.69, "rev-vdW-DF2": -2.55}}, "formation_energy_when_neutral_eV": {"from diamond-structure Si, α-B and N₂ gas": {"HSE06": 7.44, "r²SCAN+rVV10": 7.48, "rev-vdW-DF2": 7.17}, "on the two limits": "They are lower bounds, since a guest's own compounds with the host's elements may form first, which can raise them by several eV.", "B-rich, with Si from diamond-structure Si": {"HSE06": 4.78, "r²SCAN+rVV10": 4.79, "rev-vdW-DF2": 4.62}, "N-rich, with Si from diamond-structure Si": {"HSE06": 4.78, "r²SCAN+rVV10": 4.79, "rev-vdW-DF2": 4.62}}, "energy_to_part_it_into_its_two_neutral_defects_eV": {"HSE06": 3.65, "r²SCAN+rVV10": 3.41, "rev-vdW-DF2": 3.53}, "charge_with_the_Fermi_level_at_mid_gap": {"HSE06": "0", "screened hybrid": "0", "r²SCAN+rVV10": "0", "rev-vdW-DF2": "0"}, "charges_stable_within_the_gap": {"HSE06": [1, 0, -1], "screened hybrid": [2, 1, 0, -1]}, "charge_transition_levels": [{"transition": "(+2/+1)", "from_the_vacuum_eV": {"HSE06": -7.69, "screened hybrid": -7.8, "r²SCAN+rVV10": -7.63, "rev-vdW-DF2": -7.64, "r²SCAN+rVV10 with spin–orbit coupling": -7.63}, "above_the_valence_band_eV": {"HSE06": -1.12, "screened hybrid": 0.05, "r²SCAN+rVV10": -1.59, "rev-vdW-DF2": -1.67, "r²SCAN+rVV10 with spin–orbit coupling": -1.59}, "below_the_conduction_band_eV": {"HSE06": 6.79, "screened hybrid": 7.67, "r²SCAN+rVV10": 6.79, "rev-vdW-DF2": 6.03, "r²SCAN+rVV10 with spin–orbit coupling": 6.79}}, {"transition": "(+1/0)", "from_the_vacuum_eV": {"HSE06": -5.53, "screened hybrid": -5.51, "r²SCAN+rVV10": -5.42, "rev-vdW-DF2": -5.65, "r²SCAN+rVV10 with spin–orbit coupling": -5.42}, "above_the_valence_band_eV": {"HSE06": 1.04, "screened hybrid": 2.34, "r²SCAN+rVV10": 0.62, "rev-vdW-DF2": 0.33, "r²SCAN+rVV10 with spin–orbit coupling": 0.62}, "below_the_conduction_band_eV": {"HSE06": 4.63, "screened hybrid": 5.38, "r²SCAN+rVV10": 4.58, "rev-vdW-DF2": 4.04, "r²SCAN+rVV10 with spin–orbit coupling": 4.58}}, {"transition": "(0/-1)", "from_the_vacuum_eV": {"HSE06": -1.7, "screened hybrid": -1.8, "r²SCAN+rVV10": -1.79, "rev-vdW-DF2": -1.97, "r²SCAN+rVV10 with spin–orbit coupling": -1.79}, "above_the_valence_band_eV": {"HSE06": 4.87, "screened hybrid": 6.04, "r²SCAN+rVV10": 4.25, "rev-vdW-DF2": 4.0, "r²SCAN+rVV10 with spin–orbit coupling": 4.25}, "below_the_conduction_band_eV": {"HSE06": 0.8, "screened hybrid": 1.68, "r²SCAN+rVV10": 0.95, "rev-vdW-DF2": 0.36, "r²SCAN+rVV10 with spin–orbit coupling": 0.95}}], "agreement_of_the_methods": "HSE06, r²SCAN+rVV10 and rev-vdW-DF2 agree on the sign of the formation energy from the elements, and span 0.31 eV, or 4% of the largest. HSE06, screened hybrid, r²SCAN+rVV10 and rev-vdW-DF2 agree on its charge at mid-gap. From the vacuum, the 4 functionals' (+2/+1) levels span 0.17 eV, or 3% of HSE06's gap. From the vacuum, the 4 functionals' (+1/0) levels span 0.23 eV, or 4% of HSE06's gap. From the vacuum, the 4 functionals' (0/-1) levels span 0.27 eV, or 5% of HSE06's gap.", "states": [{"charge": 2, "method": "HSE06", "net_spin_μB": 0, "structure": "One Si lies 0.27 Å sideways from a site of B, with 2 N at 1.65 Å. A site of N is empty, and around it B–B is 2.84 Å, against 2.50 Å in the perfect sheet. The two sites are 1.44 Å apart.", "Bader_charges_e": ["Si +1.94"], "one_electron_levels_in_the_gap_eV": {"HSE06": ["1.73: empty, 41% on Si, 35% on B, 24% on N", "1.77: empty, 64% on B, 21% on N, 15% on Si", "3.64: empty, 39% on B, 37% on Si, 24% on N", "4.56: empty, 60% on B, 25% on N, 15% on Si", "4.71: empty, 72% on B, 25% on N", "5.20 (×2): empty, 59% on B, 34% on N, 6% on Si", "5.28: empty, 73% on B, 27% on N", "5.42: empty, 75% on B, 25% on N", "5.52: empty, 64% on B, 31% on N, 5% on Si"], "r²SCAN+rVV10 with spin–orbit coupling": ["0.98 (×4): empty", "2.96 (×2): empty", "3.85 (×2): empty", "3.96 (×2): empty", "4.49 (×2): empty", "4.55 (×2): empty", "4.68 (×2): empty", "4.77 (×2): empty", "4.81 (×2): empty"]}, "charge_correction_eV": 3.55, "nearest_atoms": ["Si 0.00 -0.58 0.00", "N 1.33 -1.57 0.00", "N -1.33 -1.57 0.01", "B -1.42 1.38 0.01", "B 1.42 1.38 0.00", "N -1.24 2.74 0.01", "N 1.24 2.73 0.01", "B 1.27 -3.05 -0.01", "B -1.27 -3.05 0.01", "N 2.53 0.57 0.00", "N -2.53 0.57 0.01", "B 2.59 -0.88 -0.01", "B -2.59 -0.88 0.01", "N 0.00 -3.72 0.00", "B 0.00 3.49 0.01"]}, {"charge": 1, "method": "HSE06", "net_spin_μB": 1, "structure": "One Si lies 0.42 Å sideways from a site of B, with 2 N at 1.70 Å and 2 B at 2.22 Å. A site of N is empty, and around it B–B is 2.79 Å, against 2.50 Å in the perfect sheet. The two sites are 1.44 Å apart. The sheet bends by 0.3 Å across the cell.", "largest_moments_μB": ["Si 0.26", "B 0.22", "B 0.22"], "Bader_charges_e": ["Si +1.98"], "one_electron_levels_in_the_gap_eV": {"HSE06": ["0.21: up, filled, 49% on B, 33% on N, 18% on Si", "3.08: up, empty, 46% on B, 32% on Si, 21% on N", "4.91: up, empty, 58% on B, 28% on N, 14% on Si", "5.19: up, empty, 46% on B, 28% on N, 26% on Si", "5.43: up, empty, 62% on B, 24% on N, 14% on Si", "2.21: down, empty, 52% on B, 28% on Si, 20% on N", "3.35: down, empty, 51% on B, 28% on Si, 21% on N", "5.17: down, empty, 53% on B, 32% on N, 16% on Si", "5.60 (×2): down, empty, 60% on B, 28% on N, 12% on Si"], "r²SCAN+rVV10 with spin–orbit coupling": ["0.13: filled", "1.56: empty", "2.30: empty", "2.53: empty", "4.17: empty", "4.37: empty", "4.52: empty", "4.66: empty", "4.86: empty", "4.93: empty", "4.99 (×2): empty", "5.10 (×2): empty", "5.15 (×2): empty"]}, "charge_correction_eV": 0.89, "nearest_atoms": ["Si 0.00 -0.51 -0.01", "N 1.31 -1.59 0.15", "N -1.31 -1.59 -0.15", "B -1.36 1.21 0.29", "B 1.37 1.21 -0.31", "N -1.24 2.61 0.20", "N 1.24 2.61 -0.22", "B 1.25 -3.06 0.11", "B -1.26 -3.06 -0.10", "N -2.56 0.50 0.13", "N 2.56 0.50 -0.15", "B 2.58 -0.93 0.03", "B -2.58 -0.93 -0.03", "N 0.00 -3.76 0.00", "B 0.00 3.35 -0.02"]}, {"charge": 0, "method": "HSE06", "net_spin_μB": 0, "structure": "One Si lies 0.54 Å sideways from a site of B, with 2 N at 1.77 Å and 2 B at 2.07 Å. A site of N is empty, and around it B–B is 2.82 Å, against 2.50 Å in the perfect sheet. The two sites are 1.44 Å apart. The sheet bends by 0.4 Å across the cell.", "Bader_charges_e": ["Si +2.43"], "one_electron_levels_in_the_gap_eV": {"HSE06": ["1.34: filled, 54% on B, 24% on N, 22% on Si", "4.66: empty, 53% on B, 26% on Si, 21% on N", "5.52: empty, 61% on B, 33% on N, 6% on Si"], "r²SCAN+rVV10 with spin–orbit coupling": ["1.27 (×2): filled", "3.84 (×2): empty", "4.81 (×2): empty"]}, "nearest_atoms": ["Si 0.00 -0.45 0.03", "N -1.30 -1.62 -0.22", "N 1.30 -1.62 0.29", "B 1.32 1.07 -0.46", "B -1.32 1.08 0.51", "B -1.25 -3.07 -0.13", "N 1.23 2.52 -0.31", "B 1.25 -3.07 0.20", "N -1.23 2.52 0.34", "B -2.57 -0.98 -0.01", "B 2.57 -0.99 0.08", "N 2.57 0.43 -0.21", "N -2.58 0.43 0.27", "B 0.00 3.23 0.01", "N 0.00 -3.79 0.04"]}, {"charge": -1, "method": "HSE06", "net_spin_μB": 1, "structure": "One Si lies 0.66 Å sideways from a site of B, with 2 N at 1.85 Å and 2 B at 1.97 Å. A site of N is empty, and around it B–B is 2.78 Å, against 2.50 Å in the perfect sheet. The two sites are 1.44 Å apart. The sheet bends by 0.7 Å across the cell.", "largest_moments_μB": ["Si 0.40", "B 0.15", "B 0.15"], "Bader_charges_e": ["Si +2.37"], "one_electron_levels_in_the_gap_eV": {"HSE06": ["0.07: up, filled, 86% on N, 14% on B", "0.20: up, filled, 84% on N, 12% on B", "0.46: up, filled, 85% on N, 14% on B", "2.73: up, filled, 57% on B, 22% on N, 21% on Si", "3.85: up, filled, 44% on B, 36% on Si, 20% on N", "0.25: down, filled, 84% on N, 12% on B", "0.49: down, filled, 85% on N, 14% on B", "2.93: down, filled, 57% on B, 23% on Si, 20% on N", "5.56: down, empty, 54% on B, 28% on Si, 19% on N"], "r²SCAN+rVV10 with spin–orbit coupling": ["0.08: filled", "0.21: filled", "0.25: filled", "0.47 (×2): filled", "2.64: filled", "2.82: filled", "3.52: filled", "4.86: empty"]}, "charge_correction_eV": 0.91, "nearest_atoms": ["Si 0.00 -0.04 0.01", "N 1.32 -1.33 -0.04", "N -1.32 -1.33 0.04", "B 1.33 1.36 -0.41", "B -1.33 1.36 0.42", "B 1.26 -2.76 -0.03", "B -1.26 -2.76 0.03", "N 1.25 2.83 -0.27", "N -1.25 2.83 0.28", "B 2.57 -0.70 -0.27", "B -2.57 -0.70 0.27", "N 2.62 0.73 -0.47", "N -2.62 0.73 0.48", "B 0.00 3.52 0.01", "N 0.00 -3.50 0.00"]}], "lowest_neutral_shapes_of_the_search": [{"method": "r²SCAN+rVV10, roughly, in the small cell", "above_the_lowest_eV": 0.0, "net_spin_μB": 0, "structure": "One Si lies 0.54 Å sideways from a site of B, with 2 N at 1.77 Å and 2 B at 2.08 Å. A site of N is empty, and around it B–B is 2.80 Å, against 2.50 Å in the perfect sheet. The two sites are 1.44 Å apart. The sheet bends by 0.4 Å across the cell."}, {"method": "r²SCAN+rVV10, roughly, in the small cell", "above_the_lowest_eV": 0.51, "net_spin_μB": 0, "structure": "One Si lies 0.96 Å along the normal and 0.21 Å sideways from a site of B, with 2 N at 1.76 Å. A site of N is empty, and around it B–B is 2.24 Å, against 2.50 Å in the perfect sheet. The two sites are 1.44 Å apart. The sheet bends by 0.3 Å across the cell."}], "run_times": ["r²SCAN+rVV10 single point in our DFT code (50 atoms): 9 s on 4 vCPUs (AMD EPYC).", "r²SCAN+rVV10 rough relaxations of the search, up to eight in turn, in our DFT code, 14 runs (49 atoms): 52 to 2,108 s each on 4 vCPUs (AMD EPYC, Intel Xeon).", "relaxations with a learned potential, and not DFT (49 atoms): 10 s on one shared H100.", "relaxations with the learned potential PET-MAD, and not DFT (49 atoms): 119 s on 16 vCPUs (AMD EPYC).", "r²SCAN+rVV10 single point in our DFT code, 7 runs (161 to 162 atoms): 28 to 376 s each on 16 vCPUs (AMD EPYC, Intel Xeon).", "r²SCAN+rVV10 relaxation in our DFT code, 7 runs (161 atoms): 153 to 860 s each on 16 vCPUs (AMD EPYC, AMD EPYC 9755, Intel Xeon).", "HSE06 single point in our DFT code (162 atoms): 16 s on one H200.", "HSE06 relaxation in our DFT code, 7 runs (161 atoms): 14 to 91 s each on one H100.", "HSE06 search for a lower electronic state in our DFT code, 5 runs (161 atoms): 26 to 66 s each on one H100.", "r²SCAN+rVV10 search for a lower electronic state in our DFT code, 5 runs (161 atoms): 100 to 912 s each on 16 vCPUs (AMD EPYC, Intel Xeon).", "screened hybrid single point in our DFT code (162 atoms): 33 s on one H200.", "screened hybrid single point with a search for a lower electronic state in our DFT code, 5 runs (161 atoms): 36 to 97 s each on one H100.", "rev-vdW-DF2 single point in our DFT code (162 atoms): 27 s on 16 vCPUs (AMD EPYC).", "rev-vdW-DF2 relaxation with a search for a lower electronic state in our DFT code, 5 runs (161 atoms): 113 to 1,485 s each on 16 vCPUs (AMD EPYC, Intel Xeon).", "r²SCAN+rVV10 spin–orbit single point in our DFT code (162 atoms): 14 s on one H200.", "r²SCAN+rVV10 spin–orbit single point with a search for a lower electronic state in our DFT code, 5 runs (161 atoms): 11 to 37 s each on one H100."]}